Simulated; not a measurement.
{"formula": "BaTe4O9", "space_group": "C2/c", "property": "doping limits", "method": {"name": "r²SCAN supercells of the charged native defects, at one k-point, corrected for their size, and set against HSE06's band edges", "program": "VASP 6.6.1, with our DFT code for the band edges and the permittivity, and pydefect 0.10.1 for the correction", "known_error": "Where two crystals' limits differed by 0.75 eV or more, the one with the lower value had reached the higher measured carrier density in 26 of 26 p-type pairs, mostly against three oxides, and 36 of 47 n-type ones, and in wide gaps the limits can be too hopeful by 0.7 eV or more."}, "notes": ["The limits are from vacancies of Ba, Te and O; interstitial Ba, Te and O; the antisites O on Ba, O on Te, Ba on O, Te on O, Te on Ba and Ba on Te. Of the sites of Te and O, only three each were calculated. Net charges are in brackets, with any spin. With its electrons paired, each is taken at its usual charges, or, if it has none, at growing charges of both signs, up to one that is too great for it, and beyond 4 only as far as its ions' full charges lead. Unpaired electrons are tried where one of those states has a level for them. A listed state needn't be the defect's stable one anywhere in the gap, and at a high charge may include carriers that the host traps beside it. The supercell has 112 atoms, and its images lie 9.1 Å apart. There, at one mean-value k-point, away from Γ, VASP relaxed 131 defect structures with PBEsol, and then, with r²SCAN, each defect's best at each charge that it held. A relaxation stops, often at its first step in the second functional, once it is predicted to gain under 4 meV more in the first or 8 meV in the second, and that gain is counted. One that runs out of steps may have up to 50 meV left. The size correction (after Kumagai and Oba) uses a static permittivity of 10 to 32 by axis.", "A limit is the Fermi level at which the first of these native defects costs nothing, and says nothing of whether a dopant dissolves or is shallow.", "The remaining notes are on the crystal's structure and ground state.", "The gap in r²SCAN is typically 20 to 30% too narrow, by our tests."], "caution": "Some of these results are doubtful; see the notes after them.", "structure": {"cell": {"a": 19.693, "b": 4.55, "c": 23.294, "beta": 113.13}, "sites": [["Ba", "8f", 0.2089, 0.2174, 0.1596], ["Te", "8f", 0.0398, 0.323, 0.6528], ["Te", "8f", 0.0831, 0.348, 0.5086], ["Te", "8f", 0.1129, 0.1727, 0.2813], ["Te", "8f", 0.197, 0.0159, 0.4498], ["O", "8f", 0.0064, 0.4975, 0.0566], ["O", "8f", 0.0602, 0.2833, 0.1822], ["O", "8f", 0.0906, 0.2145, 0.746], ["O", "8f", 0.1128, 0.2611, 0.4349], ["O", "8f", 0.1261, 0.2633, 0.6412], ["O", "8f", 0.1361, 0.311, 0.0321], ["O", "8f", 0.1672, 0.0651, 0.8607], ["O", "8f", 0.203, 0.2355, 0.2763], ["O", "8f", 0.2383, 0.1782, 0.551]], "relaxed_in": "r²SCAN", "starting_structure": "a measured one from the Crystallography Open Database"}, "values": {"host_band_gap_eV": 4.3, "p_type_limit_above_valence_band_eV": null, "n_type_limit_below_conduction_band_eV": 1.47, "growth_for_these_limits": "the best for each doping"}, "ground_state": {"method": "r²SCAN", "program": "our DFT code", "energy_above_hull_meV_per_atom": 0, "magnetic_order": "none"}, "notes_on_the_results": {"notes": ["Aligned by the mean electrostatic potential, HSE06's valence-band top lies 0.51 eV below r²SCAN's, and its conduction-band bottom 0.27 eV above r²SCAN's, whose gap is 3.52 eV with the supercell's settings. These values leave out spin–orbit coupling, which narrows the ground state's gap by 0.07 eV. The chemical potentials are bounded by the crystal's competing phases, calculated in our DFT code with r²SCAN at 0 K, and by O₂ at 1000 K and 1 bar, with free energies from CODATA and the NIST-JANAF tables. Any lower form of its own formula is ignored.", "p-type limit: not settled, since the atoms didn't settle around Te on O (6+), which might pin first. The structures that did settle put it at 0.96 eV or more, counted from the valence-band top into the gap. With the Fermi level at that value, the O vacancy (2+) costs nothing. This is with chemical potentials, counted from the elements at 0 K, of −6.58 eV for Ba, −0.97 eV for Te and −1.10 eV for O, in equilibrium with O₂ gas at 1000 K and 1 bar and solid TeO₂ from the Materials Project.", "In that growth, with the Fermi level at the valence-band top, the formation energies, in the order in which the donors would pin it, are −1.91 eV for the O vacancy (2+), −1.17 eV for Te on Ba (2+), −2.33 eV for Te on Ba (4+), −1.92 eV for Te on O (4+), −1.91 eV for interstitial Te (4+), −1.24 eV for Ba on O (4+), −0.05 eV for Te on O (3+, spin 1/2), 0.51 eV for interstitial Te (3+, spin 1/2), 0.18 eV for the O vacancy (+, spin 1/2), 0.55 eV for interstitial Ba (2+), 0.86 eV for Ba on O (3+, spin 1/2), 0.73 eV for Te on O (2+), 0.81 eV for Te on Ba (+, spin 1/2), 1.95 eV for Ba on O (2+), 4.64 eV for O on Te (2+), 2.71 eV for Te on O (+, spin 1/2), 3.60 eV for interstitial Ba (+, spin 1/2), 4.95 eV for Ba on O (+, spin 1/2) and 5.00 eV for O on Te (+, spin 1/2). For interstitial Te (6+) there is only a rough estimate from PBEsol, by which it would pin the Fermi level later. Around the O vacancy (2+), its 3 nearest Te (at first 1.94 to 2.31 Å away) move by 0.2 to 0.6 Å outwards.", "n-type limit: 1.47 eV, counted from the conduction-band bottom into the gap. With the Fermi level there, the Te vacancy (4−) costs nothing. This is in the growth that favours n-type doping most, with chemical potentials, counted from the elements at 0 K, of −6.05 eV for Ba, 0.00 eV for Te and −1.59 eV for O, in equilibrium with elemental Te and solid BaTe₃O₇ from the Materials Project.", "In that growth, with the Fermi level at the conduction-band bottom, the formation energies, in the order in which the acceptors would pin it, are −5.86 eV for the Te vacancy (4−), −2.74 eV for the Ba vacancy (2−), −8.07 eV for O on Te (6−), −2.68 eV for interstitial O (2−), −5.44 eV for O on Te (5−, spin 1/2), −2.77 eV for the Te vacancy (3−, spin 1/2), −1.80 eV for Ba on Te (2−), −3.48 eV for O on Te (4−), −2.55 eV for Te on O (5−, spin 1/2), −1.79 eV for Te on O (4−), −1.15 eV for O on Te (3−, spin 1/2), −0.74 eV for Te on O (3−, spin 1/2), −0.07 eV for interstitial O (−, spin 1/2), −0.12 eV for Te on O (2−), 0.60 eV for O on Ba (2−), 0.72 eV for the Ba vacancy (−, spin 1/2), 1.67 eV for O on Te (2−), 1.33 eV for Te on O (−, spin 1/2), 1.62 eV for Ba on Te (−, spin 1/2), 4.02 eV for Ba on O (2−), 3.03 eV for O on Ba (−, spin 1/2), 4.60 eV for O on Te (−, spin 1/2) and 5.64 eV for Ba on O (−, spin 1/2). For a lower form of Ba on O (2−), Ba on O (4−) and Ba on O (3−) there is only a rough estimate from PBEsol, by which each would pin the Fermi level later. Around the Te vacancy (4−), its 4 nearest O (at first 1.89 to 2.29 Å away) move by up to 0.6 Å outwards and 0.2 Å inwards.", "HSE06 often falls short in a gap this wide. DD-RSH-CAM, a hybrid whose exact exchange follows the crystal's screening in r²SCAN, puts the band edges 5.4 eV apart, by our DFT code and without spin–orbit coupling. In oxides that is often 0.5 eV or more too wide. With its edges in place of HSE06's, the same defects would give an n-type limit of 1.89 eV. In our tests on four oxides and nitrides, published n-type limits lay within about 0.2 eV of DD-RSH-CAM's, and three p-type ones between the two hybrids'.", "O on Ba (2+), O on Ba (+), O on Te (4+), O on Te (3+) and Te on Ba (3+) are left out, since each doesn't hold that charge here, and takes electrons from the valence band or from distant atoms. O on Ba (4−) is left out, since it doesn't hold that charge here, and gives electrons to the conduction band or to distant atoms. Whether a defect holds a charge was tested only in PBEsol or r²SCAN, so a state that is left out might be held with the Fermi level between r²SCAN's band edge and HSE06's. One of the runs for each of O on Ba (4−) and O on Te (4−) gave no usable energy, so a cheaper form may have been missed."]}, "run_times": {"this_property": ["Our DFT code, HSE06 single point with band energies (56 atoms, 12 k-points, bands at 3 k-points): 13 min on 32 vCPUs (AMD EPYC).", "Our DFT code, r²SCAN single point with band energies (56 atoms, 40 k-points, bands at 4 k-points): 27 s on 16 vCPUs (AMD EPYC).", "Our DFT code, r²SCAN DFPT Γ-point phonons, permittivity and Born charges with their ground state (56 atoms, 12 k-points, further k-points of its own for the field's response): 5.2 min on 16 vCPUs (AMD EPYC).", "pydefect, finite-size charge corrections, 172 runs: 2 to 5 s each on 4 vCPUs, summing to 6.9 min.", "Our DFT code, r²SCAN DFPT permittivity and Born charges with their ground state (56 atoms, 12 k-points, further k-points of its own for the field's response): 67 s on 16 vCPUs (AMD EPYC).", "Our DFT code, RPA@r²SCAN dielectric matrix at one q-point with its ground state (56 atoms, 3 k-points, 4,004 empty bands, 100 eV screening cutoff): 11 min on 16 vCPUs (AMD EPYC).", "Our DFT code, DD-RSH-CAM single point (56 atoms, 12 k-points): 13 min on 32 vCPUs (AMD EPYC).", "Our DFT code, DD-RSH-CAM's screened stand-in single point with band energies (56 atoms, 12 k-points, bands at 3 k-points): 15 min on 32 vCPUs (AMD EPYC).", "Its runs, timed or not, include those on the perfect crystal, and any on an element, but not those behind its hull of competing phases."]}}